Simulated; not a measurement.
{"formula": "Y6SbP2Te3", "space_group": "C2/m", "property": "optical response and colour of a metal", "method": {"name": "r²SCAN+rVV10", "program": "dft", "known_error": "In our tests on 21 metals, its reflectance near 633 nm missed the measured one by 4 percentage points in the median, but by 19 to 28 in copper, TiN and AuAl₂, and in an earlier test by 38 in VN."}, "notes": ["The spectrum is that of independent particles, without local fields or spin–orbit coupling. The free electrons' damping isn't calculated, but taken as 0.1 eV. The transitions between bands are smeared by 0.1 eV, and their lifetimes, which would smooth peaks and dips, are left out.", "A reflectance is a flat surface's at normal incidence, and the colour is that of its mirror reflection in daylight. They and ε are means over polarisations. The film is free-standing and has that mean ε, and the sunlight is AM1.5G. The sphere is far smaller than the wavelength, and a value for a range is a mean over photon energy. The dip is the lowest clear local minimum from 390 to 750 nm, and its place is only rough.", "The lowest plasmon is taken as the first energy at which ε₁ rises through zero with an ε₂ under 2, or under 5 if that zero is sharp. The strongest peak of energy loss can lie far higher. Over 8 eV ε₁ often grazes zero, so the plasmon can be many eV wide, and another zero could have counted. Its energy hasn't been tested against measurement."], "values": {"unscreened_plasma_energy_of_free_electrons_eV": 2.66, "least_unscreened_plasma_energy_over_polarisations_eV": 2.11, "polarisation_of_plasmon_and_onset": "in the direction in which the crystal conducts best", "lowest_plasmon_eV": 16.0, "interband_onset_eV": null, "reflectance_percent": {"450 nm": 31, "550 nm": 28, "633 nm": 28, "650 nm": 28}, "permittivity_at_633_nm": {"ε1": 6.7, "ε2": 6.5}, "dip_in_reflectance": {"wavelength_nm": 740, "reflectance_percent": 22}, "interband_ε2": {"0.5 eV": 41, "0.75 eV": 19, "1 eV": 6.6, "1.25 eV": 4.2, "1.5 eV": 5.7, "2 eV": 6.6, "3 eV": 7.2, "5 eV": 9.8}, "colour_CIELAB": {"L*": 60, "a*": 2, "b*": -3, "C*": 4}, "sunlight_absorbed_by_an_opaque_piece_percent": 62, "daylight_through_a_10_nm_film_percent": 53, "width_of_hyperbolic_range_eV": 0.3, "absorption_of_a_small_sphere_in_water_um2_per_um3": {"400 to 700 nm": 11, "700 to 1350 nm": 13}, "mean_interband_ε2_from_800_to_2500_nm": 14}, "structure": {"cell": {"a": 18.611, "b": 4.186, "c": 8.576, "beta": 104.58}, "sites": [["Y", "4i", 0.1693, 0, 0.1194], ["Y", "4i", 0.1769, 0, 0.564], ["Y", "4i", 0.4846, 0, 0.7461], ["Sb", "2a", 0, 0, 0], ["P", "4i", 0.331, 0, 0.6622], ["Te", "2c", 0, 0, 0.5], ["Te", "4i", 0.338, 0, 0.1662]], "relaxed_in": "r²SCAN+rVV10", "starting_structure": "a calculated one from the Alexandria database"}, "ground_state": {"method": "r²SCAN+rVV10", "program": "dft", "energy_above_hull_meV_per_atom": 19, "magnetic_order": "none"}, "notes_on_the_results": {"notes": ["The free electrons' plasma energy is 2.66 eV (3.4 along b, 2.4 at 40° from a and 2.1 at 26° from c). The plasmon is given for light polarised in the direction in which the crystal conducts best. That polarisation's ε₁ first rises through zero at 1.39 eV, but with an ε₂ of 3.1 that is too damped to count as a plasmon. With such a loss a zero counts only if its width is under a fifth of its energy, and this one's width is 0.35 eV. The lowest zero that is sharp, or has little loss, is the plasmon at 16.00 eV.", "Up to 8 eV, the mean ε₂ of the transitions between bands has a local peak of 11 at 4.6 eV. For light polarised in the direction in which the crystal conducts best, the ε₂ of the transitions between bands is already over 1 at 0.3 eV, the lowest energy that is looked at, so no onset is given. A clear window, in which it stays under 1 just above the plasmon, is looked for only where the plasmon lies under 5 eV.", "At 633 nm, by axis, ε is 5.1 + 5.1i along b, 5.6 + 4.6i at 38° from a and 9.4 + 9.8i at 23° from c. Depending on the polarisation, the reflectance runs from 24 to 37%, a contrast of 13 points.", "Between 0.5 and 5 eV, a small sphere of it in water absorbs with its most prominent peak at 1.27 eV, where its cross-section for each volume is 23 μm² per μm³ and ε is −2.8 + 2.9i for the polarisation that absorbs most. By 5 eV that cross-section has risen further, to 42. The sphere's plasmon needs ε₁ near −3.5 and a small ε₂.", "From 0.98 eV to 1.28 eV the crystal is hyperbolic: ε₁ is negative for one polarisation and positive for another, and in both larger in size than ε₂. The loss matters least at 1.09 eV, where ε is −8.4 + 4.2i along b and 7.1 + 3.4i at 35° from c. Its lower end is set by the positive ε₁, and just beyond it ε is 3.6 + 4.0i at 35° from c. Its upper end is set by the negative ε₁, and just beyond it ε is −5.4 + 5.4i at 52° from c."]}, "run_times": {"this_property": ["r²SCAN+rVV10 single point with independent-particle optics (12 atoms, 192 k-points, 96-point k-mesh for the optics, 189 bands, k·p interpolation between the k-points): 55 s on 16 vCPUs (AMD EPYC)."]}}